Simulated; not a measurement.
{"formula": "Au4SnSb", "space_group": "P1", "property": "relaxed structure and formation energy", "method": {"name": "r²SCAN", "program": "dft", "known_error": "On alloys and other crystals with few anions or none in our tests, it missed measured formation enthalpies by 0.05 eV per atom and volumes by 1.5% on average. Its competing phases and elements may have used any of our builds. Put on one zero, their energies agreed within 0.13 meV per atom in nine of ten, but about one magnetic run in fifty ended in another state."}, "notes": ["The values with spin–orbit coupling rest on a further run, with no atom moved. All the others leave it out.", "The hull is built from a list of measured and predicted phases of these elements, in the same method. Most of those were relaxed by a learned potential and then loosely by DFT, which in a few left the potential's cell as it was.", "In our tests the cohesive energies of 22 transition metals missed by 0.4 eV per atom on average, and a compound carries its elements' errors in proportion.", "The states at the Fermi level are averaged over about 0.1 eV.", "A label such as Au1 counts that element's sites, in the structure's order.", "The formation energy is relative to fcc Au, grey Sn and rhombohedral Sb.", "r²SCAN puts grey tin, the reference for Sn, about 0.1 eV per atom too far below white tin, the metal (against the real difference in Mehl et al., arXiv:2010.07168). So a metal's formation energy can be about 0.1 eV too high for each Sn atom, as our fit to measured intermetallics also finds, with a wide scatter. That changes its energy above the hull only where elemental Sn is a competing phase."], "values": {"formation_energy_eV_per_atom": -0.01, "energy_above_hull_meV_per_atom": 49, "cohesive_energy_eV_per_atom": 3.26, "band_gap_eV": 0.0, "states_at_fermi_level_per_eV_per_atom": 0.35, "unenhanced_sommerfeld_coefficient_mJ_per_K2_per_mol_of_atoms": 0.83, "density_g_per_cm3": 12.75, "volume_Å3_per_atom": 22.33, "magnetic_order": "none", "formation_energy_with_spin_orbit_eV_per_atom": -0.007, "band_gap_with_spin_orbit_eV": 0.0, "states_at_fermi_level_with_spin_orbit_per_eV_per_atom": 0.36, "dimensions_of_bonding": 3, "is_polar": true, "nearest_neighbours_Å": {"Au–Sn": 2.75, "Au–Sb": 2.77, "Au–Au": 2.8}, "neighbours": {"Au1": "4 Au (1 at 2.80, 2 at 2.83 and 1 at 2.94 Å), 2 Sb at 2.91 Å and 2 Sn at 2.96 and 2.97 Å", "Au2": "3 Sb (1 at 2.77, 1 at 2.88 and 1 at 2.89 Å), 4 Au (2 at 2.84, 1 at 2.87 and 1 at 2.94 Å) and 1 Sn at 2.85 Å", "Au3": "3 Sn (1 at 2.78, 1 at 3.56 and 1 at 3.58 Å), 4 Au (1 at 2.81, 2 at 2.84 and 1 at 2.87 Å) and 2 Sb at 2.97 and 2.98 Å", "Au4": "3 Sn (2 at 2.75 and 1 at 2.97 Å), 4 Au (1 at 2.80, 1 at 2.81 and 2 at 2.83 Å) and 1 Sb at 2.87 Å", "Sn": "10 Au (7 at 2.75 to 2.97 and 3 at 3.56 to 3.69 Å)", "Sb": "8 Au at 2.77 to 2.98 Å"}, "lowest_mixture_of_other_formulas": [{"formula": "Au", "share_of_atoms": 0.417}, {"formula": "AuSn", "space_group": "P6_3/mmc", "share_of_atoms": 0.333, "formation_energy_eV_per_atom": -0.13, "structure_is_from": "the Materials Project"}, {"formula": "AuSb2", "space_group": "Pa-3", "share_of_atoms": 0.25, "formation_energy_eV_per_atom": -0.059, "structure_is_from": "the Materials Project"}], "energy_above_that_mixture_meV_per_atom": 49}, "structure": {"cell": {"a": 4.187, "b": 4.838, "c": 7.67, "alpha": 77.93, "beta": 74.06, "gamma": 64.4}, "sites": [["Au", "1a", 0, 0, 0], ["Au", "1a", 0.0482, 0.2857, 0.6206], ["Au", "1a", 0.4138, 0.6889, 0.4888], ["Au", "1a", 0.6456, 0.5892, 0.1182], ["Sn", "1a", 0.2704, 0.2158, 0.2412], ["Sb", "1a", 0.6963, 0.8612, 0.7465]], "relaxed_in": "r²SCAN", "before_relaxation": {"source": "a calculated one from the Alexandria database", "space_group": "P1", "cell": {"a": 4.222, "b": 4.881, "c": 7.712, "alpha": 78.63, "beta": 74.63, "gamma": 65.01}, "sites": [["Au", "1a", 0, 0, 0], ["Au", "1a", 0.0285, 0.2874, 0.6237], ["Au", "1a", 0.3945, 0.6884, 0.488], ["Au", "1a", 0.65, 0.5906, 0.1155], ["Sn", "1a", 0.2714, 0.2189, 0.2429], ["Sb", "1a", 0.6823, 0.8658, 0.7449]]}}, "notes_on_the_results": {"notes": ["DFT reaches this structure both by itself and after a learned potential has taken the relaxation's first steps. No distortion of lower symmetry was looked for, except any that an order of spins or orbitals brings, so the crystal may be unstable against one.", "The crystal's structure is within 0.1 Å of space group Cm.", "No lower state came from starting with parallel spins."]}, "run_times": {"relaxation_and_ground_state": ["The learned potential PET-MAD, first guess at the structure, which DFT may not use (6 atoms): 12 s on 4 vCPUs (AMD EPYC).", "r²SCAN single point, 3 runs (6 atoms): from 28 s (80 k-points, spin-polarised) to 39 s (288 k-points, light settings) on 4 vCPUs (AMD EPYC), summing to 97 s.", "r²SCAN single point, 2 runs (6 atoms, 288 k-points, spin-polarised, light settings): 14 to 15 s each on 16 vCPUs (AMD EPYC).", "r²SCAN relaxation, 3 runs (6 atoms): from 12 s (126 k-points, 4 steps) to 62 s (720 k-points, 7 steps) on 16 vCPUs, summing to 1.8 min.", "r²SCAN single point with band energies (6 atoms, 360 k-points, bands at 889 k-points): 26 s on 16 vCPUs (AMD EPYC).", "r²SCAN single point with density of states (6 atoms, 140 k-points, 1,120-point k-mesh for the density of states): 22 s on 16 vCPUs (Intel Xeon).", "r²SCAN+SOC single point with density of states (6 atoms, 140 k-points, 1,120-point k-mesh for the density of states): 64 s on 16 vCPUs (AMD EPYC).", "Together these used 73 vCPU-minutes."]}}